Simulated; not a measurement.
{"series": "X• + NH₃ → X–NH₂ + H (X is the site's own atom), at the dangling bond that H113 leaves in a stack of SiO₂ on Si(001) (model 3), and in stacks of the same bonding, by the channel's share of Ge", "what_changes": "the channel's share of Ge", "about": "These values are gathered from the members' own records, and the series may have further members that aren't given here. A pair of members is compared in the methods that have both. The methods disagree on it if two put it in opposite orders, each by more than any stated margin, and it's otherwise too close to tell if one is within that margin. Signs are counted likewise. A percentage is null where the mean size is within the margin. Agreement between methods doesn't show that they're right.", "quantities": [{"quantity": "the reverse barrier, in eV", "methods_and_checks": [{"for": ["0%: a dangling bond on Si, backed by three O, with Si"], "about": "Plane-wave PAW DFT, with waves that fade out about a cutoff of 510 eV and end at 561, the one k-point (¼, ¼, ¼) and 0.01 eV of Gaussian smearing. A learned potential proposed each route, and r²SCAN and HSE06 each relaxed its ends and its elastic band, unless a member's note says otherwise. The other hybrids are single points on HSE06's path, and the other functionals on r²SCAN's. Each member has its own lowest route, so the partner atoms can differ, as well as what the series changes. A route has a start and an end. Each is this route's own local minimum, with the reactants or the products side by side, and their lowest form can lie well under it. A site alone was relaxed once from the clean stack's structure, with no search for lower forms. Against 10 measured activation energies of H₂'s reaction with dangling bonds and of the H's loss, with zero-point terms, HSE06 was 0.35 eV off on average (16% of their size). That missed our marks, but beat predicting no change between like cases. The others' mean misses were: HISS 0.36 eV (17%), r²SCAN 0.39 eV (18%). At the Si and Ge of a channel, its barriers counted from H₂ in the gas were on average 0.33 eV too low (21%), and its energies to free an H atom 0.48 eV too high (18%). Some of the measured barriers count from H₂ dissolved in the oxide, which could move that first error by 0.1 eV (6%) either way. Those are all in Si, SiGe, SiC or SiO₂, and no other material's, passivant's or step's energy was checked. On SiO₂ on Si(001) (model 3): The disorder of so small a cell leaves a built-in field of about 0.5 V/nm in the film, in HSE06, which shifts its levels with depth."}, {"for": ["25%: a dangling bond on Si, backed by three O, with Si₀.₇₅Ge₀.₂₅"], "about": "Plane-wave PAW DFT, with waves that fade out about a cutoff of 510 eV and end at 561, the one k-point (¼, ¼, ¼) and 0.01 eV of Gaussian smearing. A learned potential proposed each route, and r²SCAN and HSE06 each relaxed its ends and its elastic band, unless a member's note says otherwise. The other hybrids are single points on HSE06's path, and the other functionals on r²SCAN's. Each member has its own lowest route, so the partner atoms can differ, as well as what the series changes. A route has a start and an end. Each is this route's own local minimum, with the reactants or the products side by side, and their lowest form can lie well under it. A site alone was relaxed once from the clean stack's structure, with no search for lower forms. Against 10 measured activation energies of H₂'s reaction with dangling bonds and of the H's loss, with zero-point terms, HSE06 was 0.35 eV off on average (16% of their size). That missed our marks, but beat predicting no change between like cases. The others' mean misses were: HISS 0.36 eV (17%), r²SCAN 0.39 eV (18%). At the Si and Ge of a channel, its barriers counted from H₂ in the gas were on average 0.33 eV too low (21%), and its energies to free an H atom 0.48 eV too high (18%). Some of the measured barriers count from H₂ dissolved in the oxide, which could move that first error by 0.1 eV (6%) either way. Those are all in Si, SiGe, SiC or SiO₂, and no other material's, passivant's or step's energy was checked. On SiO₂ on strained Si₀.₇₅Ge₀.₂₅(001): The disorder of so small a cell leaves a built-in field of about 0.5 V/nm in the film, in HSE06, which shifts its levels with depth. The alloy's order has two planes of pure Si and two of half Ge in turn, which a trend with depth will follow. The three planes beside interface 2 have no Ge."}, {"for": ["50%: a dangling bond on Si, backed by three O, with Si₀.₅Ge₀.₅"], "about": "Plane-wave PAW DFT, with waves that fade out about a cutoff of 510 eV and end at 561, the one k-point (¼, ¼, ¼) and 0.01 eV of Gaussian smearing. A learned potential proposed each route, and r²SCAN and HSE06 each relaxed its ends and its elastic band, unless a member's note says otherwise. The other hybrids are single points on HSE06's path, and the other functionals on r²SCAN's. Each member has its own lowest route, so the partner atoms can differ, as well as what the series changes. A route has a start and an end. Each is this route's own local minimum, with the reactants or the products side by side, and their lowest form can lie well under it. A site alone was relaxed once from the clean stack's structure, with no search for lower forms. Against 10 measured activation energies of H₂'s reaction with dangling bonds and of the H's loss, with zero-point terms, HSE06 was 0.35 eV off on average (16% of their size). That missed our marks, but beat predicting no change between like cases. The others' mean misses were: HISS 0.36 eV (17%), r²SCAN 0.39 eV (18%). At the Si and Ge of a channel, its barriers counted from H₂ in the gas were on average 0.33 eV too low (21%), and its energies to free an H atom 0.48 eV too high (18%). Some of the measured barriers count from H₂ dissolved in the oxide, which could move that first error by 0.1 eV (6%) either way. Those are all in Si, SiGe, SiC or SiO₂, and no other material's, passivant's or step's energy was checked. On SiO₂ on strained Si₀.₅Ge₀.₅(001): The disorder of so small a cell leaves a built-in field of about 0.5 V/nm in the film, in HSE06, which shifts its levels with depth."}], "members": [{"member": "0%: a dangling bond on Si, backed by three O, with Si", "note": "In HSE06 and r²SCAN the step between the relaxed ends differs from its name, as Si112–N209 is bonded at both ends. In r²SCAN another route's end, with the products placed otherwise, lies 1.12 eV under this one's, so the barrier from there is that much higher.", "HSE06": 0.41, "HISS": 0.57, "LC-ωPBE": 0.58, "r²SCAN": 0.27, "r²SCAN+rVV10": 0.26, "RPBE": 0.17}, {"member": "25%: a dangling bond on Si, backed by three O, with Si₀.₇₅Ge₀.₂₅", "note": "In HSE06 and r²SCAN the step between the relaxed ends differs from its name, as Si112–N209 is bonded at both ends. In HSE06 the path passes a well of at least 0.24 eV, so it is more than one step, and only one of its tops was climbed. In r²SCAN the program warned that an end may lie above its minimum, which would make the barrier from it too low. In r²SCAN another route's end, with the products placed otherwise, lies 1.13 eV under this one's, so the barrier from there is that much higher.", "HSE06": 0.2, "HISS": 0.37, "LC-ωPBE": 0.39, "r²SCAN": 0.09, "r²SCAN+rVV10": 0.09, "RPBE": 0.02}, {"member": "50%: a dangling bond on Si, backed by three O, with Si₀.₅Ge₀.₅", "note": "In HSE06 and r²SCAN the step between the relaxed ends differs from its name, as Si112–N209 is bonded at both ends. In HSE06 and r²SCAN the program warned that an end may lie above its minimum, which would make the barrier from it too low. In HSE06 the path passes a well of at least 0.22 eV, so it is more than one step, and only one of its tops was climbed. In r²SCAN the path passes a well of at least 0.26 eV, so it is more than one step, and only one of its tops was climbed. In r²SCAN another route's end, with the products placed otherwise, lies 1.27 eV under this one's, so the barrier from there is that much higher.", "HSE06": 0.19, "HISS": 0.36, "LC-ωPBE": 0.38, "r²SCAN": 0.11, "r²SCAN+rVV10": 0.1, "RPBE": 0.0}], "agreement": {"margin": 0.05, "all methods": {"on_each_member's_sign": {"agree": 1, "disagree": 0, "too_close_to_tell": 2}, "on_each_pair's_order": {"agree": 2, "disagree": 0, "too_close_to_tell": 1}}, "HISS against HSE06": {"on_each_member's_sign": {"agree": 3, "disagree": 0}, "on_each_pair's_order": {"agree": 2, "disagree": 0, "too_close_to_tell": 1}, "mean_difference": 0.167, "mean_absolute_difference_as_percent_of_the_mean_size": 62.5, "mean_absolute_difference_in_changes_between_members_as_percent_of_their_mean_size": 4.5}, "LC-ωPBE against HSE06": {"on_each_member's_sign": {"agree": 3, "disagree": 0}, "on_each_pair's_order": {"agree": 2, "disagree": 0, "too_close_to_tell": 1}, "mean_difference": 0.183, "mean_absolute_difference_as_percent_of_the_mean_size": 68.8, "mean_absolute_difference_in_changes_between_members_as_percent_of_their_mean_size": 9.1}, "r²SCAN against HSE06": {"on_each_member's_sign": {"agree": 3, "disagree": 0}, "on_each_pair's_order": {"agree": 2, "disagree": 0, "too_close_to_tell": 1}, "mean_difference": -0.11, "mean_absolute_difference_as_percent_of_the_mean_size": 41.2, "mean_absolute_difference_in_changes_between_members_as_percent_of_their_mean_size": 27.3}, "r²SCAN+rVV10 against HSE06": {"on_each_member's_sign": {"agree": 3, "disagree": 0}, "on_each_pair's_order": {"agree": 2, "disagree": 0, "too_close_to_tell": 1}, "mean_difference": -0.117, "mean_absolute_difference_as_percent_of_the_mean_size": 43.8, "mean_absolute_difference_in_changes_between_members_as_percent_of_their_mean_size": 27.3}, "RPBE against HSE06": {"on_each_member's_sign": {"agree": 1, "disagree": 0, "too_close_to_tell": 2}, "on_each_pair's_order": {"agree": 2, "disagree": 0, "too_close_to_tell": 1}, "mean_difference": -0.203, "mean_absolute_difference_as_percent_of_the_mean_size": 76.2, "mean_absolute_difference_in_changes_between_members_as_percent_of_their_mean_size": 27.3}}}, {"quantity": "the top's height over the separated reactants, with the site neutral, any molecule in the gas and any carrier at the band edge of the material that each member names, in eV", "methods_and_checks": [{"for": ["0%: a dangling bond on Si, backed by three O, with Si"], "about": "Plane-wave PAW DFT, with waves that fade out about a cutoff of 510 eV and end at 561, the one k-point (¼, ¼, ¼) and 0.01 eV of Gaussian smearing. A learned potential proposed each route, and r²SCAN and HSE06 each relaxed its ends and its elastic band, unless a member's note says otherwise. The other hybrids are single points on HSE06's path, and the other functionals on r²SCAN's. Each member has its own lowest route, so the partner atoms can differ, as well as what the series changes. A route has a start and an end. Each is this route's own local minimum, with the reactants or the products side by side, and their lowest form can lie well under it. A site alone was relaxed once from the clean stack's structure, with no search for lower forms. Against 10 measured activation energies of H₂'s reaction with dangling bonds and of the H's loss, with zero-point terms, HSE06 was 0.35 eV off on average (16% of their size). That missed our marks, but beat predicting no change between like cases. The others' mean misses were: HISS 0.36 eV (17%), r²SCAN 0.39 eV (18%). At the Si and Ge of a channel, its barriers counted from H₂ in the gas were on average 0.33 eV too low (21%), and its energies to free an H atom 0.48 eV too high (18%). Some of the measured barriers count from H₂ dissolved in the oxide, which could move that first error by 0.1 eV (6%) either way. Those are all in Si, SiGe, SiC or SiO₂, and no other material's, passivant's or step's energy was checked. On SiO₂ on Si(001) (model 3): The disorder of so small a cell leaves a built-in field of about 0.5 V/nm in the film, in HSE06, which shifts its levels with depth."}, {"for": ["25%: a dangling bond on Si, backed by three O, with Si₀.₇₅Ge₀.₂₅"], "about": "Plane-wave PAW DFT, with waves that fade out about a cutoff of 510 eV and end at 561, the one k-point (¼, ¼, ¼) and 0.01 eV of Gaussian smearing. A learned potential proposed each route, and r²SCAN and HSE06 each relaxed its ends and its elastic band, unless a member's note says otherwise. The other hybrids are single points on HSE06's path, and the other functionals on r²SCAN's. Each member has its own lowest route, so the partner atoms can differ, as well as what the series changes. A route has a start and an end. Each is this route's own local minimum, with the reactants or the products side by side, and their lowest form can lie well under it. A site alone was relaxed once from the clean stack's structure, with no search for lower forms. Against 10 measured activation energies of H₂'s reaction with dangling bonds and of the H's loss, with zero-point terms, HSE06 was 0.35 eV off on average (16% of their size). That missed our marks, but beat predicting no change between like cases. The others' mean misses were: HISS 0.36 eV (17%), r²SCAN 0.39 eV (18%). At the Si and Ge of a channel, its barriers counted from H₂ in the gas were on average 0.33 eV too low (21%), and its energies to free an H atom 0.48 eV too high (18%). Some of the measured barriers count from H₂ dissolved in the oxide, which could move that first error by 0.1 eV (6%) either way. Those are all in Si, SiGe, SiC or SiO₂, and no other material's, passivant's or step's energy was checked. On SiO₂ on strained Si₀.₇₅Ge₀.₂₅(001): The disorder of so small a cell leaves a built-in field of about 0.5 V/nm in the film, in HSE06, which shifts its levels with depth. The alloy's order has two planes of pure Si and two of half Ge in turn, which a trend with depth will follow. The three planes beside interface 2 have no Ge."}, {"for": ["50%: a dangling bond on Si, backed by three O, with Si₀.₅Ge₀.₅"], "about": "Plane-wave PAW DFT, with waves that fade out about a cutoff of 510 eV and end at 561, the one k-point (¼, ¼, ¼) and 0.01 eV of Gaussian smearing. A learned potential proposed each route, and r²SCAN and HSE06 each relaxed its ends and its elastic band, unless a member's note says otherwise. The other hybrids are single points on HSE06's path, and the other functionals on r²SCAN's. Each member has its own lowest route, so the partner atoms can differ, as well as what the series changes. A route has a start and an end. Each is this route's own local minimum, with the reactants or the products side by side, and their lowest form can lie well under it. A site alone was relaxed once from the clean stack's structure, with no search for lower forms. Against 10 measured activation energies of H₂'s reaction with dangling bonds and of the H's loss, with zero-point terms, HSE06 was 0.35 eV off on average (16% of their size). That missed our marks, but beat predicting no change between like cases. The others' mean misses were: HISS 0.36 eV (17%), r²SCAN 0.39 eV (18%). At the Si and Ge of a channel, its barriers counted from H₂ in the gas were on average 0.33 eV too low (21%), and its energies to free an H atom 0.48 eV too high (18%). Some of the measured barriers count from H₂ dissolved in the oxide, which could move that first error by 0.1 eV (6%) either way. Those are all in Si, SiGe, SiC or SiO₂, and no other material's, passivant's or step's energy was checked. On SiO₂ on strained Si₀.₅Ge₀.₅(001): The disorder of so small a cell leaves a built-in field of about 0.5 V/nm in the film, in HSE06, which shifts its levels with depth."}], "members": [{"member": "0%: a dangling bond on Si, backed by three O, with Si", "note": "In HSE06 and r²SCAN the step between the relaxed ends differs from its name, as Si112–N209 is bonded at both ends. In r²SCAN another route's end, with the products placed otherwise, lies 1.12 eV under this one's, so the barrier from there is that much higher.", "HSE06": 0.36, "HISS": 0.38, "LC-ωPBE": 0.46, "r²SCAN": 0.06, "r²SCAN+rVV10": -0.17, "RPBE": 0.6}, {"member": "25%: a dangling bond on Si, backed by three O, with Si₀.₇₅Ge₀.₂₅", "note": "In HSE06 and r²SCAN the step between the relaxed ends differs from its name, as Si112–N209 is bonded at both ends. In HSE06 the path passes a well of at least 0.24 eV, so it is more than one step, and only one of its tops was climbed. In r²SCAN the program warned that an end may lie above its minimum, which would make the barrier from it too low. In r²SCAN another route's end, with the products placed otherwise, lies 1.13 eV under this one's, so the barrier from there is that much higher.", "HSE06": 0.15, "HISS": 0.18, "LC-ωPBE": 0.28, "r²SCAN": -0.12, "r²SCAN+rVV10": -0.34, "RPBE": 0.45}, {"member": "50%: a dangling bond on Si, backed by three O, with Si₀.₅Ge₀.₅", "note": "In HSE06 and r²SCAN the step between the relaxed ends differs from its name, as Si112–N209 is bonded at both ends. In HSE06 and r²SCAN the program warned that an end may lie above its minimum, which would make the barrier from it too low. In HSE06 the path passes a well of at least 0.22 eV, so it is more than one step, and only one of its tops was climbed. In r²SCAN the path passes a well of at least 0.26 eV, so it is more than one step, and only one of its tops was climbed. In r²SCAN another route's end, with the products placed otherwise, lies 1.27 eV under this one's, so the barrier from there is that much higher.", "HSE06": 0.17, "HISS": 0.2, "LC-ωPBE": 0.3, "r²SCAN": -0.09, "r²SCAN+rVV10": -0.32, "RPBE": 0.5}], "agreement": {"margin": 0.05, "all methods": {"on_each_member's_sign": {"agree": 0, "disagree": 3}, "on_each_pair's_order": {"agree": 2, "disagree": 0, "too_close_to_tell": 1}}, "HISS against HSE06": {"on_each_member's_sign": {"agree": 3, "disagree": 0}, "on_each_pair's_order": {"agree": 2, "disagree": 0, "too_close_to_tell": 1}, "mean_difference": 0.0267, "mean_absolute_difference_as_percent_of_the_mean_size": 11.8, "mean_absolute_difference_in_changes_between_members_as_percent_of_their_mean_size": 4.8}, "LC-ωPBE against HSE06": {"on_each_member's_sign": {"agree": 3, "disagree": 0}, "on_each_pair's_order": {"agree": 2, "disagree": 0, "too_close_to_tell": 1}, "mean_difference": 0.12, "mean_absolute_difference_as_percent_of_the_mean_size": 52.9, "mean_absolute_difference_in_changes_between_members_as_percent_of_their_mean_size": 14.3}, "r²SCAN against HSE06": {"on_each_member's_sign": {"agree": 1, "disagree": 2}, "on_each_pair's_order": {"agree": 2, "disagree": 0, "too_close_to_tell": 1}, "mean_difference": -0.277, "mean_absolute_difference_as_percent_of_the_mean_size": 122.1, "mean_absolute_difference_in_changes_between_members_as_percent_of_their_mean_size": 19.0}, "r²SCAN+rVV10 against HSE06": {"on_each_member's_sign": {"agree": 0, "disagree": 3}, "on_each_pair's_order": {"agree": 2, "disagree": 0, "too_close_to_tell": 1}, "mean_difference": -0.503, "mean_absolute_difference_as_percent_of_the_mean_size": 222.1, "mean_absolute_difference_in_changes_between_members_as_percent_of_their_mean_size": 19.0}, "RPBE against HSE06": {"on_each_member's_sign": {"agree": 3, "disagree": 0}, "on_each_pair's_order": {"agree": 2, "disagree": 0, "too_close_to_tell": 1}, "mean_difference": 0.29, "mean_absolute_difference_as_percent_of_the_mean_size": 127.9, "mean_absolute_difference_in_changes_between_members_as_percent_of_their_mean_size": 42.9}}}]}